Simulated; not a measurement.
{"formula": "CaCdCl4", "space_group": "P2/m", "property": "effective masses", "method": {"name": "r²SCAN+rVV10 without spin–orbit coupling or phonons, as the bare bands' conductivity masses, averaged over each edge's carriers at 300 K", "program": "The DFT code and BoltzTraP2 26.3.1", "known_error": "We have no test on bands as narrow as its holes', whose masses depend strongly on the functional, and whose real carriers often hop as small polarons, while in our tests the electrons' masses of 12 semiconductors were 8% off HSE06's."}, "notes": ["The layers lie in the ab plane.", "A carrier's mass is the harmonic mean over directions.", "The distance to the next band is the least at one k-point, among the states within 0.1 eV of the edge.", "The remaining notes are on the crystal's structure and ground state.", "The gap of a halide in r²SCAN+rVV10 is typically 25 to 35% too narrow, by our tests."], "caution": "The crystal's structure or ground state is in some doubt; see the notes after the results.", "values": {"electron_mass_mₑ": 0.5, "electron_masses_by_direction_mₑ": {"at 10° from a": 0.43, "along b": 0.44, "at 10° from the normal to the ab plane": 0.73}, "electron_mass_within_layers_mₑ": 0.43, "electron_density_of_states_mass_mₑ": 0.5, "effective_density_of_conduction_states_at_300_K_per_cm3": 8.8e+18, "conduction_bottom_at": "Γ", "distance_to_the_next_conduction_band_eV": 1.63, "hole_mass_mₑ": 3.7, "hole_masses_by_direction_mₑ": {"at 4° from the normal to the ab plane": 2.0, "along b": 6.4, "at 4° from a": 6.7}, "hole_mass_within_layers_mₑ": 6.5, "hole_density_of_states_mass_mₑ": 7.9, "effective_density_of_valence_states_at_300_K_per_cm3": 5.6e+20, "valence_top_at": "Γ", "distance_to_the_next_valence_band_eV": 0.0}, "structure": {"cell": {"a": 6.812, "b": 3.946, "c": 5.82, "beta": 89.8}, "sites": [["Ca", "1a", 0, 0, 0], ["Cd", "1e", 0.5, 0.5, 0], ["Cl", "2m", 0.3428, 0, 0.2439], ["Cl", "2n", 0.1753, 0.5, 0.7513]], "relaxed_in": "r²SCAN+rVV10", "starting_structure": "a calculated one from the Alexandria database"}, "ground_state": {"method": "r²SCAN+rVV10", "program": "dft", "energy_above_hull_meV_per_atom": 29, "magnetic_order": "none"}, "notes_on_the_results": {"notes": ["The remaining notes are on the crystal's structure and ground state.", "The crystal's relaxation moved far from the starting structure."]}, "run_times": {"this_property": ["r²SCAN+rVV10 single point with band energies, 2 runs (6 atoms, 60 k-points): 4 s (bands at 1 k-point) and 16 s (bands at 95 k-points) on 4 vCPUs (Intel Xeon).", "r²SCAN+rVV10 single point with band energies, 4 runs (6 atoms, 60 k-points): from 6 s (bands at 263 k-points) to 13 s (bands at 320 k-points) on 16 vCPUs (Intel Xeon), summing to 38 s.", "BoltzTraP2, band interpolation and Boltzmann transport (6 atoms, 6 bands, 620 irreducible k-points): 9 s on 4 vCPUs (Intel Xeon).", "Together these used 12 vCPU-minutes."]}}